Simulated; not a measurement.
{"what": "Decomposition of SiBr2Cl2 in the gas", "formula": "SiBr2Cl2", "about": "The first step by which one uncharged molecule falls into two, in the gas, which competes with atomic layer deposition. Routes of several steps, chains of radicals, reactions between molecules and those on surfaces weren't searched, and any of them can be far faster. The molecule is a precursor, a co-reactant or a possible by-product of a cycle that deposits a conductor, and may never have been made. Formulas show which atoms are joined, and no multiple bonds.", "method": {"program": "The DFT code, in Gaussian basis sets, with all electrons and scalar relativity (X2C), but for the values that are marked as in plane waves.", "search": "The learned potential OrbMol-v2 searched each species' shapes, conformers and spins. It also ranked the breaking of every bond outside a ring, and the usual eliminations, in which an atom or group moves through a ring of up to six to another that then leaves. It sought the saddles of up to six with low products. DFT followed the loss of each ligand from a metal, and what the potential found likeliest of the rest. Retro-ene steps, those that break two bonds of a ring, and most within one alkyl group weren't searched.", "structures": "The lowest few forms of each low spin, and the saddles, were relaxed in PBE0-D3(BJ), which also gave the harmonic vibrations. That used x2c-TZVPPall on C and H, and the energies' basis on other atoms.", "energies": "Single points on those structures, each with a search for lower electronic states, in x2c-TZVPPall (quadruple zeta from K on) with added diffuse functions, and with no counterpoise correction. Open shells are unrestricted, and so is a singlet where that lowers it. Each species has the spin that is lowest in ωB97M-V, which is the main method, and a saddle has the molecule's. ωB97M(2) is a double hybrid, which can fail badly for a partly filled d shell.", "CCSD(T)": "On restricted Hartree–Fock orbitals, in x2c-TZVPPall, plus MP2's change on going to x2c-QZVPPall with added diffuse functions. Hf to Hg instead have cc-pwCVTZ-PP and cc-pwCVQZ-PP, with core potentials. The valence is correlated, with any shells just under it. It isn't extrapolated to a complete basis.", "plane_waves": "Four functionals that are used on metals' surfaces are shown for comparison, and enter no rate. They are PAW single points on the same structures and spins, with 10 Å or more between periodic images, and cutoffs centred on 510 or 570 eV. RPBE has no dispersion, and optB88-vdW is close kin to rev-vdW-DF2, so their agreement shows little.", "thermal_terms": "An ideal gas of rigid rotors with unscaled harmonic vibrations, in one conformer. The entropy of modes under about 100 cm⁻¹ is damped by Grimme's formula. All the methods share these terms, and the spin–orbit shift.", "charges_and_bond_orders": "Intrinsic charges come from the DFT code's own form of intrinsic atomic orbitals, and bond orders are Wiberg–Mayer indices in similar orbitals.", "rates": "A channel with a saddle has transition-state theory's rate, with no tunnelling. One without is a rough ceiling, as no path was calculated: the equilibrium constant, times the rate at which its products would rejoin at every collision of hard spheres 5 Å across. That ceiling and kT/h cap every channel. A barrier to rejoining, a change of spin or the need to line up can make the real rate lower by powers of ten. Each is then slowed to 100 Pa of N2 by Lindemann and Hinshelwood's formula, with strong collisions and harmonic states. They're forward rates alone, and an error of 10 kJ/mol changes one 8-fold at 300 °C. The shared entropies' error can be tenfold too, and isn't in the spread."}, "check_against_measurements": "On 36 measured main-group bond enthalpies (nearly all to H, halogens or alkyls, and none of them to Ga or In), ωB97M-V is off by a mean of 10 kJ/mol (3.1%), and passes the marks that were set beforehand. Against 5 measured rates of silanes' and aluminium alkyls' eliminations at high pressure, the rates were off by a mean factor of 18.1 in ωB97M-V, 19.8 in PBE0-D3(BJ) and 86.0 in r²SCAN-D4. As free-energy barriers, in ωB97M-V, 8 differences between them of over 0.2 eV (0.68 on average) were 29% off, and 100% had the right sign. So ωB97M-V missed our pass mark (tenfold, with differences under 50% off and 85% right in sign). No transition metal's rate was checked, nor the slowing at low pressure.", "searched": {"starts_of_the_molecule": 16, "channels_ranked_by_the_learned_potential": 5, "saddles_sought": 0, "saddles_that_it_found": 0}, "channels": [{"reaction": "SiBr2Cl2 → SiBrCl2 + Br", "how": "a covalent bond breaks", "products_less_the_molecule": {"enthalpy_at_298_K_kJ_per_mol": {"ωB97M-V": 373.1, "PBE0-D3(BJ)": 365.8, "r²SCAN-D4": 362.9, "ωB97M(2)": 380.4, "CCSD(T)": 376.7}, "agreement": "They agree on its sign, and span 18 kJ/mol, or 5% of ωB97M-V's.", "the_same_in_plane_waves": {"rev-vdW-DF2": 356.0, "r²SCAN+rVV10": 366.0, "optB88-vdW": 352.2, "RPBE": 326.7}, "spin–orbit_shift_within_those_kJ_per_mol (only degenerate radicals' and atoms' first-order lowering)": -15.4, "PBE0-D3(BJ)_entropy_at_298_K_and_1_bar_J_per_mol_K": 147}, "ceiling_on_the_forward_rate_at_300_°C": {"log10_per_s_in_100_Pa_of_N2": {"ωB97M-V": -17.7, "PBE0-D3(BJ)": -17.1, "r²SCAN-D4": -16.8, "ωB97M(2)": -18.3, "CCSD(T)": -18.0}, "in_ωB97M-V": {"at_high_pressure": {"log10_per_s": -16.6, "Arrhenius_energy_kJ_per_mol": 372, "log10_of_the_prefactor_per_s": 17.3}, "log10_of_the_share_of_10_Pa_of_this_reactant_that_this_step_alone_would_split_at_equilibrium": -11.1}}}, {"reaction": "SiBr2Cl2 → SiBr2Cl + Cl", "how": "a covalent bond breaks", "products_less_the_molecule": {"enthalpy_at_298_K_kJ_per_mol": {"ωB97M-V": 450.0, "PBE0-D3(BJ)": 431.7, "r²SCAN-D4": 429.4, "ωB97M(2)": 446.9, "CCSD(T)": 441.0}, "agreement": "They agree on its sign, and span 21 kJ/mol, or 5% of ωB97M-V's.", "the_same_in_plane_waves": {"rev-vdW-DF2": 422.4, "r²SCAN+rVV10": 431.9, "optB88-vdW": 417.4, "RPBE": 393.6}, "spin–orbit_shift_within_those_kJ_per_mol (only degenerate radicals' and atoms' first-order lowering)": -3.7, "PBE0-D3(BJ)_entropy_at_298_K_and_1_bar_J_per_mol_K": 148}, "ceiling_on_the_forward_rate_at_300_°C": {"log10_per_s_in_100_Pa_of_N2": {"ωB97M-V": -24.1, "PBE0-D3(BJ)": -22.5, "r²SCAN-D4": -22.3, "ωB97M(2)": -23.8, "CCSD(T)": -23.3}, "in_ωB97M-V": {"at_high_pressure": {"log10_per_s": -23.4, "Arrhenius_energy_kJ_per_mol": 449, "log10_of_the_prefactor_per_s": 17.4}, "log10_of_the_share_of_10_Pa_of_this_reactant_that_this_step_alone_would_split_at_equilibrium": -14.6}}}], "these_channels_together": {"conditions": "10 Pa of the vapour in 100 Pa of N2. In ωB97M-V at 300 °C the fastest is SiBr2Cl2 → SiBrCl2 + Br, which has only a ceiling. It's for single molecules, with no oligomer counted.", "fastest_of_them_at_300_°C": "the same in every method", "log10_of_the_ceiling_on_the_forward_rate_per_s": {"100 °C": {"ωB97M-V": -35.1, "PBE0-D3(BJ)": -34.1, "r²SCAN-D4": -33.7, "ωB97M(2)": -36.1, "CCSD(T)": -35.6}, "200 °C": {"ωB97M-V": -24.4, "PBE0-D3(BJ)": -23.7, "r²SCAN-D4": -23.4, "ωB97M(2)": -25.2, "CCSD(T)": -24.8}, "300 °C": {"ωB97M-V": -17.7, "PBE0-D3(BJ)": -17.1, "r²SCAN-D4": -16.8, "ωB97M(2)": -18.3, "CCSD(T)": -18.0}, "400 °C": {"ωB97M-V": -13.0, "PBE0-D3(BJ)": -12.5, "r²SCAN-D4": -12.3, "ωB97M(2)": -13.5, "CCSD(T)": -13.3}}, "spread_across_methods_in_powers_of_ten": {"100 °C": 2.4, "200 °C": 1.8, "300 °C": 1.5, "400 °C": 1.2}, "°C_at_which_the_ceiling_on_the_forward_rate_reaches_0.01_per_s": {"ωB97M-V": "over 800", "PBE0-D3(BJ)": "over 800", "r²SCAN-D4": "over 800", "ωB97M(2)": "over 800", "CCSD(T)": "over 800"}, "°C_at_which_SiBr2Cl2 → SiBrCl2 + Br_alone_would_split_1%_of_10_Pa_of_its_reactant_at_equilibrium": {"ωB97M-V": "over 800", "PBE0-D3(BJ)": "over 800", "r²SCAN-D4": "over 800", "ωB97M(2)": "over 800", "CCSD(T)": "over 800"}}, "species": [{"species": "SiBr2Cl2", "spin_in_ωB97M-V": "singlet", "in_PBE0-D3(BJ)": {"bond_lengths_Å": {"Si–Cl": [2.03], "Si–Br": [2.19]}, "dipole_moment_D": 0.2, "highest_filled_level_eV": -8.8, "orbital_gap_eV": 7.43, "zero_point_energy_kJ_per_mol": 16.5, "entropy_at_298_K_J_per_mol_K": 369, "atoms_Å": "Cl 0.000 0.000 0.000; Si 1.147 -1.232 -1.129; Cl 1.312 -0.455 -2.993; Br 3.134 -1.402 -0.233; Br 0.203 -3.202 -1.243"}}, {"species": "Br", "spin_in_ωB97M-V": "doublet"}, {"species": "SiBrCl2", "spin_in_ωB97M-V": "doublet", "in_PBE0-D3(BJ)": {"bond_lengths_Å": {"Si–Cl": [2.04], "Si–Br": [2.21]}, "atoms_Å": "Cl 0.000 0.000 0.000; Si 0.642 -1.461 1.279; Cl 1.869 -0.625 2.684; Br -1.091 -2.413 2.264"}}, {"species": "Cl", "spin_in_ωB97M-V": "doublet"}, {"species": "SiBr2Cl", "spin_in_ωB97M-V": "doublet", "in_PBE0-D3(BJ)": {"bond_lengths_Å": {"Si–Cl": [2.05], "Si–Br": [2.21]}, "atoms_Å": "Cl 0.000 0.000 0.000; Si 1.982 0.293 -0.420; Br 2.439 2.455 -0.351; Br 3.217 -0.803 1.050"}}], "relaxed_again_in_plane_waves": {"method": "From the same search, relaxed in rev-vdW-DF2 with the spin held, and with vibrations by finite differences. Its entropy is harmonic, at 1 bar, with softer modes raised to 50 cm⁻¹.", "species": [{"species": "SiBr2Cl2", "in_rev-vdW-DF2": {"spin": "singlet", "entropy_at_298_K_J_per_mol_K": 374, "wavenumbers_cm⁻¹_(imaginary_as_negative)": "100 112 163 169 171 307 481 543 578"}}]}, "run_times": ["search over shapes, conformers and spins, with the learned potential OrbMol-v2, 3 runs (4 to 5 atoms): 13 to 22 s each on 4 vCPUs (AMD EPYC, Intel Xeon).", "rev-vdW-DF2 relaxations and vibrations in plane waves, in the DFT code (5 atoms): 342 s on 8 vCPUs (AMD EPYC).", "single points in four functionals in plane waves, in the DFT code, 6 runs (1 to 5 atoms): 49 to 276 s each on 8 vCPUs (AMD EPYC).", "PBE0-D3(BJ) relaxations and vibrations, in the DFT code, 5 runs (1 to 5 atoms): 5 to 245 s each on 4 vCPUs (AMD EPYC).", "single points in four functionals, with PBE0's charges and bond orders, in the DFT code, 5 runs (1 to 5 atoms): 4 to 59 s each on 4 vCPUs (AMD EPYC).", "survey of the ways to fall apart, with the learned potential OrbMol-v2 (5 atoms): 20 s on 4 vCPUs (Intel Xeon).", "CCSD(T) in a triple-zeta basis, and MP2 in a quadruple-zeta one, in the DFT code, 3 runs (4 to 5 atoms): 34 to 89 s each on 8 vCPUs (AMD EPYC).", "CCSD(T) in a triple-zeta basis, and MP2 in a quadruple-zeta one, in the DFT code, 2 runs (1 atoms): 3 to 4 s each on 4 vCPUs (AMD EPYC)."]}